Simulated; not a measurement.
{"material": "amorphous SiO₂/largely crystalline HfO₂ with an oxide layer of 75% Ga and 25% Nd", "family": "dipole layers between amorphous silica and largely crystalline hafnia", "design": {"dopant": "Ga", "codopant": "Nd", "share": 25}, "added_cations_1e14_per_cm2": {"Ga": 5.44, "Nd": 1.81}, "method": "Learned potentials made this structure. NEP89 quenched the two films, and PET-MAD relaxed them, and then, with every mass set to 25 u, melted the middle of the stack at 5000 K, held it at 3200 K for 4.5 ps, cooled it to 1400 K in 9 ps and then to 100 K, and relaxed it. r²SCAN in our DFT code at 500 eV (PAW, Γ point, dipole correction) then relaxed it for up to 12 steps, towards 0.12 eV/Å. Atoms tagged 0 stayed where the potentials put them, and those tagged 2 moved as one body. The undoped stacks' and crystalline oxides' values were calculated beforehand in our DFT code, with the same PAW files. A threshold shift is the vacuum step of a blank, which is the same stack with a layer of HfO₂, less this stack's. The learned potential is poor for open 4f shells, so it melted La in place of Nd, and only the DFT relaxation tells the two apart. There Nd is trivalent, with its 4f electrons held in the core, so their levels are left out of the gap.", "check_against_measurements": "This method missed its check: for six elements, differences between mean shifts were 0.32 V off, where 0.25 was allowed and predicting no change gives 0.44. That supports a large change's direction, and not its size. The other quantities are unchecked. No measured shift was compared for Ga. No measured shift was compared for Nd.", "limits": "There is no silicon channel, gate metal or fixed charge, and the layer was put at the interface by hand. The potentials have no explicit long-range electrostatics. PET-MAD's energies favour large dipoles more than r²SCAN's do, so it probably exaggerates differences between layers. The slab's free faces can set its gap. The melt's height is fixed by an assumed volume for each oxide, which the added thickness mostly repeats.", "note": "This is one small glass. Its step scatters from glass to glass by 0.6 to 1.2 V, depending on the layer, so only the mean of many is a prediction. A state's shares are as our DFT code divides it among the atoms, and another division would give other shares.", "caution": "Some of these results are doubtful; see the notes after them.", "zero_of_the_shifts": "The blank only adds HfO₂ to HfO₂, which should shift nothing, yet its vacuum step lies 0.26 ± 0.05 V from that of the stack with no layer, for an unknown cause. So the zero of these shifts is unsure by about that much, and those from the blank were mostly more negative than the measured ones. This layer's mean shift is negative from the blank and positive from the stack with no layer, so the calculation doesn't show which way it moves a threshold.", "threshold_shift_of_all_cells_V": {"mean": -0.177, "standard_error": 0.075, "cells": 128, "mean_from_the_stack_with_no_layer": 0.088}, "r2SCAN": {"vacuum_step_hafnia_less_silica_eV": -2.344, "slab_gap_eV": 3.705, "highest_filled_state_shares": {"Si": 0.03, "O": 0.95, "Hf": 0.0, "Ga": 0.02, "Nd": 0.0}, "lowest_empty_state_shares": {"Si": 0.0, "O": 0.39, "Hf": 0.61, "Ga": 0.0, "Nd": 0.0}, "threshold_shift_V": 0.252, "largest_force_left_eV_per_angstrom": 0.1, "dopants": {"Ga": {"effective_coordination_number": 4.31, "oxygen_bond_angstrom": 1.889, "share_of_its_oxygens_on_Si": 0.38, "share_of_its_oxygens_on_Hf": 0.62}, "Nd": {"effective_coordination_number": 5.17, "oxygen_bond_angstrom": 2.415, "share_of_its_oxygens_on_Si": 0.5, "share_of_its_oxygens_on_Hf": 0.6}}, "Si_O_Si_bridges": 42, "oxygens_on_one_Si": 12, "O_O_bonds": 0}, "structure_from_the_learned_potentials": {"cell_angstrom": [10.5, 10.5, 29.0], "elements": "Si O Si Si Si O O O O Si O O Si O O O O O Si O O Si O O Si Si O Si O Si O O O O Si O O Si O Si O O O Si Si O Si Si Si O Si O O O Si O O O O O O O O Si O O O O O Si O O O Hf Hf Hf Hf Hf Hf O Hf O Hf O O O O O Hf Hf O O O O Hf O O O Hf O O O O O Hf O O O O Hf Hf Hf Hf O O O O O O O O Hf O Hf O O O Hf O O O O Hf O O O O Hf O Hf O O Hf O O O O O O O O Ga Ga Ga Ga O O Ga Nd O Ga O O Nd", "tags": "11110110001110111110001100100110001001000111100100111100011001000011011112122121111121212221122221111212121121221211221111211221112211222222122211111111111111111111", "positions_angstrom": [[8.121, 8.537, 12.499], [7.415, 9.918, 12.022], [6.966, 7.224, 15.125], [2.709, 7.94, 9.49], [8.864, 7.868, 6.502], [10.278, 0.952, 13.86], [1.157, 5.299, 11.452], [5.533, 2.681, 6.839], [7.373, 4.471, 6.199], [2.384, 2.802, 9.054], [3.355, 8.168, 14.95], [9.352, 4.387, 10.441], [4.41, 4.547, 11.925], [10.433, 10.126, 8.73], [3.416, 9.418, 9.597], [8.364, 0.731, 9.913], [8.539, 7.742, 11.098], [3.203, 1.599, 9.842], [7.801, 7.617, 9.59], [9.747, 3.645, 5.55], [7.304, 3.575, 8.643], [9.928, 2.061, 5.93], [5.838, 4.321, 12.698], [9.446, 8.941, 13.32], [4.35, 5.27, 8.959], [6.373, 3.944, 7.349], [2.19, 7.631, 10.991], [0.784, 9.171, 7.718], [3.167, 4.187, 8.84], [2.106, 6.446, 12.087], [0.272, 2.949, 12.2], [6.188, 0.344, 5.82], [8.029, 0.079, 7.666], [1.421, 7.861, 8.403], [0.324, 3.983, 10.978], [2.064, 2.247, 7.591], [4.922, 0.519, 8.173], [6.696, 2.932, 12.906], [10.311, 8.581, 6.581], [8.949, 4.845, 6.332], [3.718, 6.763, 9.038], [1.455, 7.042, 13.453], [7.142, 7.721, 13.561], [8.416, 4.685, 9.173], [4.23, 0.35, 9.6], [1.906, 10.106, 7.034], [2.13, 1.106, 6.458], [7.062, 10.345, 10.492], [5.07, 1.144, 6.673], [5.334, 5.141, 7.69], [9.973, 9.97, 14.47], [6.53, 5.623, 15.171], [5.549, 0.469, 10.553], [7.529, 6.008, 9.55], [7.746, 10.481, 6.06], [3.649, 1.097, 5.874], [9.071, 6.394, 5.826], [4.944, 4.9, 10.42], [3.61, 5.906, 12.487], [9.815, 1.931, 7.559], [0.899, 1.515, 5.459], [5.579, 1.81, 13.142], [9.45, 4.824, 7.889], [9.256, 0.728, 8.498], [8.181, 7.773, 7.986], [7.981, 8.925, 5.62], [3.352, 3.381, 12.238], [7.972, 2.558, 12.007], [8.751, 1.072, 5.343], [1.77, 7.914, 14.791], [6.803, 8.901, 9.709], [1.018, 3.157, 9.784], [10.296, 8.526, 18.37], [7.122, 9.101, 23.228], [5.507, 7.743, 18.286], [8.872, 6.517, 22.129], [5.369, 1.266, 22.127], [3.678, 5.052, 19.492], [5.369, 6.515, 22.13], [7.463, 8.647, 18.449], [7.087, 4.888, 19.54], [10.297, 3.631, 14.635], [7.448, 3.979, 16.054], [0.233, 6.042, 18.013], [1.868, 10.396, 23.598], [6.059, 10.498, 15.384], [0.124, 5.109, 21.65], [4.154, 9.306, 17.595], [0.121, 9.104, 23.229], [1.869, 6.516, 22.134], [0.117, 10.358, 21.645], [1.971, 3.754, 19.706], [3.91, 4.102, 17.741], [3.618, 10.353, 21.643], [0.12, 3.852, 23.231], [7.121, 2.379, 21.839], [1.868, 2.702, 23.654], [5.379, 6.324, 19.958], [8.808, 7.101, 17.784], [3.436, 1.439, 18.09], [8.858, 6.134, 19.889], [8.871, 7.953, 23.656], [9.007, 10.07, 15.746], [5.369, 10.394, 23.6], [6.988, 10.282, 19.538], [0.121, 7.634, 21.839], [0.319, 1.088, 18.119], [6.957, 3.614, 17.998], [8.868, 10.395, 23.604], [3.679, 10.323, 19.409], [8.871, 1.266, 22.128], [3.62, 9.102, 23.227], [0.228, 10.177, 19.52], [1.87, 7.956, 23.657], [5.334, 1.104, 19.962], [8.867, 0.563, 19.888], [7.122, 10.352, 21.643], [3.619, 7.628, 21.842], [5.294, 9.047, 19.814], [6.648, 0.839, 17.878], [1.878, 0.964, 20.056], [5.228, 2.527, 18.185], [0.12, 2.386, 21.836], [0.476, 4.769, 16.034], [6.922, 6.204, 17.992], [7.121, 7.628, 21.84], [8.867, 5.144, 23.6], [1.689, 7.457, 18.227], [8.989, 5.114, 16.615], [2.322, 4.219, 15.278], [5.37, 2.702, 23.653], [3.616, 5.101, 21.647], [0.165, 4.773, 19.578], [5.297, 3.778, 19.842], [7.118, 5.102, 21.645], [3.619, 2.379, 21.84], [5.368, 5.143, 23.603], [3.619, 3.85, 23.23], [8.872, 2.703, 23.656], [1.867, 1.268, 22.125], [5.707, 7.839, 16.039], [5.37, 7.953, 23.654], [7.12, 3.85, 23.228], [1.87, 5.145, 23.61], [2.052, 9.048, 19.396], [3.509, 0.633, 14.995], [1.867, 6.315, 19.941], [0.561, 3.494, 17.626], [8.506, 2.164, 16.527], [1.434, 6.878, 16.059], [5.488, 2.908, 16.028], [7.588, 0.51, 16.29], [9.46, 2.372, 18.044], [5.113, 1.509, 14.84], [9.33, 2.529, 13.34], [7.62, 3.055, 14.295], [0.903, 9.271, 14.922], [1.841, 2.262, 18.554], [2.023, 2.373, 13.782], [9.082, 3.512, 19.473], [4.379, 9.536, 15.738], [3.63, 6.66, 17.991], [8.334, 7.516, 15.921], [4.103, 5.486, 15.765]]}, "structure_after_r2SCAN": {"cell_angstrom": [10.5, 10.5, 29.0], "elements": "Si O Si Si Si O O O O Si O O Si O O O O O Si O O Si O O Si Si O Si O Si O O O O Si O O Si O Si O O O Si Si O Si Si Si O Si O O O Si O O O O O O O O Si O O O O O Si O O O Hf Hf Hf Hf Hf Hf O Hf O Hf O O O O O Hf Hf O O O O Hf O O O Hf O O O O O Hf O O O O Hf Hf Hf Hf O O O O O O O O Hf O Hf O O O Hf O O O O Hf O O O O Hf O Hf O O Hf O O O O O O O O Ga Ga Ga Ga O O Ga Nd O Ga O O Nd", "tags": "11110110001110111110001100100110001001000111100100111100011001000011011112122121111121212221122221111212121121221211221111211221112211222222122211111111111111111111", "positions_angstrom": [[8.17, 8.555, 12.439], [7.43, 9.926, 12.003], [7.01, 7.245, 15.04], [2.714, 7.949, 9.473], [8.864, 7.868, 6.502], [10.348, 0.976, 13.794], [1.214, 5.306, 11.4], [5.533, 2.681, 6.839], [7.373, 4.471, 6.199], [2.384, 2.802, 9.054], [3.427, 8.245, 14.795], [9.376, 4.447, 10.435], [4.446, 4.549, 11.919], [10.433, 10.126, 8.73], [3.411, 9.425, 9.583], [8.355, 0.73, 9.904], [8.583, 7.765, 11.046], [3.196, 1.601, 9.846], [7.797, 7.619, 9.574], [9.747, 3.645, 5.55], [7.304, 3.575, 8.643], [9.928, 2.061, 5.93], [5.897, 4.353, 12.656], [9.507, 8.962, 13.24], [4.35, 5.27, 8.959], [6.373, 3.944, 7.349], [2.218, 7.654, 10.987], [0.784, 9.171, 7.718], [3.167, 4.187, 8.84], [2.146, 6.45, 12.052], [0.339, 2.969, 12.151], [6.188, 0.344, 5.82], [8.029, 0.079, 7.666], [1.421, 7.861, 8.403], [0.348, 4.01, 10.935], [2.064, 2.247, 7.591], [4.922, 0.519, 8.173], [6.792, 2.984, 12.806], [10.311, 8.581, 6.581], [8.949, 4.845, 6.332], [3.718, 6.763, 9.038], [1.476, 7.031, 13.418], [7.191, 7.725, 13.485], [8.414, 4.696, 9.169], [4.226, 0.353, 9.594], [1.906, 10.106, 7.034], [2.13, 1.106, 6.458], [7.054, 10.344, 10.476], [5.07, 1.144, 6.673], [5.334, 5.141, 7.69], [10.033, 9.991, 14.385], [6.547, 5.652, 15.1], [5.54, 0.462, 10.553], [7.513, 6.01, 9.546], [7.746, 10.481, 6.06], [3.649, 1.097, 5.874], [9.071, 6.394, 5.826], [4.955, 4.889, 10.409], [3.644, 5.911, 12.473], [9.815, 1.931, 7.559], [0.899, 1.515, 5.459], [5.731, 1.814, 13.04], [9.45, 4.824, 7.889], [9.256, 0.728, 8.498], [8.181, 7.773, 7.986], [7.981, 8.925, 5.62], [3.424, 3.369, 12.271], [8.056, 2.6, 11.902], [8.751, 1.072, 5.343], [1.845, 7.958, 14.701], [6.787, 8.892, 9.709], [1.0, 3.169, 9.738], [10.389, 8.547, 18.269], [7.216, 9.102, 23.103], [5.591, 7.77, 18.158], [8.966, 6.518, 22.004], [5.464, 1.266, 22.001], [3.779, 5.076, 19.367], [5.464, 6.515, 22.005], [7.554, 8.655, 18.347], [7.173, 4.91, 19.416], [10.414, 3.628, 14.568], [7.521, 4.026, 15.951], [0.337, 6.068, 17.9], [1.963, 10.397, 23.472], [6.082, 10.541, 15.282], [0.219, 5.109, 21.524], [4.186, 9.335, 17.469], [0.215, 9.104, 23.103], [1.964, 6.516, 22.008], [0.211, 10.358, 21.519], [2.08, 3.777, 19.573], [4.056, 4.157, 17.612], [3.713, 10.354, 21.517], [0.215, 3.852, 23.105], [7.216, 2.379, 21.713], [1.962, 2.703, 23.529], [5.472, 6.347, 19.839], [8.898, 7.12, 17.67], [3.533, 1.486, 17.97], [8.951, 6.141, 19.766], [8.966, 7.953, 23.53], [9.051, 10.086, 15.651], [5.464, 10.394, 23.474], [7.081, 10.298, 19.408], [0.216, 7.635, 21.713], [0.417, 1.107, 17.975], [7.068, 3.62, 17.901], [8.963, 10.395, 23.478], [3.763, 10.354, 19.274], [8.966, 1.267, 22.003], [3.715, 9.102, 23.102], [0.313, 10.204, 19.387], [1.964, 7.956, 23.532], [5.429, 1.125, 19.841], [8.959, 0.572, 19.778], [7.217, 10.352, 21.518], [3.714, 7.628, 21.716], [5.373, 9.079, 19.672], [6.726, 0.851, 17.755], [1.964, 0.999, 19.928], [5.337, 2.55, 18.069], [0.214, 2.386, 21.71], [0.575, 4.823, 15.914], [7.002, 6.218, 17.875], [7.216, 7.629, 21.714], [8.962, 5.144, 23.475], [1.784, 7.496, 18.13], [9.079, 5.145, 16.503], [2.418, 4.272, 15.2], [5.465, 2.702, 23.528], [3.711, 5.102, 21.522], [0.265, 4.789, 19.45], [5.384, 3.794, 19.731], [7.212, 5.103, 21.52], [3.714, 2.379, 21.714], [5.463, 5.144, 23.477], [3.713, 3.851, 23.105], [8.966, 2.703, 23.531], [1.962, 1.268, 22.0], [5.762, 7.871, 15.954], [5.465, 7.954, 23.528], [7.215, 3.85, 23.103], [1.964, 5.146, 23.484], [2.137, 9.087, 19.29], [3.539, 0.737, 14.889], [1.963, 6.338, 19.828], [0.673, 3.526, 17.494], [8.579, 2.194, 16.385], [1.561, 6.938, 15.986], [5.593, 2.932, 15.916], [7.639, 0.55, 16.152], [9.572, 2.404, 17.869], [5.163, 1.569, 14.703], [9.396, 2.549, 13.257], [7.733, 3.146, 14.184], [0.957, 9.296, 14.851], [1.929, 2.287, 18.423], [2.019, 2.433, 13.775], [9.206, 3.52, 19.326], [4.409, 9.609, 15.616], [3.723, 6.682, 17.868], [8.388, 7.529, 15.823], [4.178, 5.555, 15.709]]}, "notes_on_the_results": {"known_limit": "Where our DFT code holds a lanthanide's 4f shell in the core, it uses pslibrary's PAW files with an added f projector. That projector was set by agreement with VASP, so a repeat in VASP isn't wholly independent. "}, "run_times": ["melt and quench of 2 cells with the learned potential PET-MAD, 64 runs (164 atoms): 2,640 to 5,559 s each on 4 vCPUs (AMD EPYC, Intel Xeon).", "r²SCAN relaxation in our DFT code, 128 runs (164 atoms): 117 to 1,167 s each on 16 vCPUs (AMD EPYC, Intel Xeon).", "HSE06 single point in our DFT code, 4 runs (164 atoms): 481 to 775 s each on 16 vCPUs (AMD EPYC, Intel Xeon)."]}